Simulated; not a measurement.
{"conductor": "TiSi2 (C54)", "space_group": "Fddd", "boundary": "(131) twin boundary", "disorientation_deg": 67, "guest": "C as an interstitial", "series": ["The resistance that guests add to the (131) twin boundary of TiSi2 (C54)", "The resistance that C adds to conductors' grain boundaries"], "method": "Landauer transmission at zero bias between two semi-infinite perfect crystals, from plane-wave PAW DFT in our DFT code, in r²SCAN, PBEsol and LAK (the meta-GGA of Lebeda, Aschebrock and Kümmel), all on one structure. The junction's potential comes from a slab of 133 atoms, with about 15 Å or more of each crystal, k-points that span 38 Å or more, a Gaussian smearing of 0.1 eV and no search for lower electronic states. Each crystal's potential comes from a bulk run of its own. The plane waves fade out smoothly around 390 eV in r²SCAN, 390 eV in PBEsol and 570 eV in LAK. The conductance per area, G, is averaged over the electrons' energies at 300 K, with the atoms at rest, and is summed over 817 inequivalent k-points in r²SCAN, which the program refined. With G₁ and G₂ the perfect crystals' ballistic conductances, the specific resistance is 1/G − (1/G₁ + 1/G₂)/2, a formula that takes the arriving electrons' directions to be randomised. 1 fΩ m² is 10⁻¹⁵ Ω m². Those sizes and methods are of the cell with 2.74 guests per nm². The clean boundary has the same cutoffs, in its own repeat.", "structure_found_by": "The clean boundary is flat, ordered and at 0 K. 1,175 trials on interatomic potentials, ranked by the learned potential PET-MAD, proposed its forms, at the crystal's own composition. r²SCAN relaxed the best in a periodic bicrystal, whose boundaries are about 14 Å apart, and this is the lowest that ended soundly, or the simplest that ties with it. It was then set between two perfect crystals at r²SCAN's lattice, which were held at the offset of that bicrystal's grains, and r²SCAN relaxed the 21 Å between them again, in a slab with about 7 Å or more of each. At 1.37 guests per nm², a learned potential proposed the guest's sites, r²SCAN relaxed 6 of them, and the lowest sound one was taken. Each denser cell starts from that site in a smaller repeat, with no new search, so it needn't be the lowest form at its coverage, and whether it would form wasn't calculated. Every cell was relaxed as a bicrystal with guests at one of its two boundaries, whose grains could part and slide, and then between perfect crystals as the clean one was. The guests are an ordered array, and not a random one. The dilute guest had no moment over 0.1 μB, so no cell has spin.", "tests": "On 15 ordered grain boundaries in 11 conductors, 25 Å of each crystal in the slab changed the resistance by at most 0.5%. Relaxing a region about 10 Å thicker around each of those boundaries changed its resistance by at most 2%. As a second code, SIESTA with TBtrans repeated 200 of our smaller ordered boundaries in PBEsol, on the same structures and by the same formula. Of those, 95 had a guest, and 183 were drawn at random. It gave no result on 2 more. Our DFT code's whole resistance differed from SIESTA's by a median 1.3%, and by at most 20%. In seven null tests, in which the guest was the host's own atom in a shaken supercell, the resistance came within 1.5% of the clean boundary's, and our margin for a real change is twice that. Without the refined run, what the guests add in the main method moved by a median 0.2% of the clean boundary's resistance, and by at most 3%, in 51 cells of 19 cases. A null test at copper's coherent twin was then 3.6% off, so without that run the margin is 7% at a boundary that reflects under a tenth.", "lab_check": "We found no usable measurement of what a known amount of an impurity adds to a boundary's resistance. On elemental metals' clean boundaries this method missed its lab check, as in earlier studies, since real polycrystals resisted up to several times as much.", "the_dilute_site": {"about": "In r²SCAN, PBEsol and RPBE, on r²SCAN's structures, scaled to each method's lattice, at a fixed length and at 0 K. A negative energy favours the boundary over the guest's lowest such site in the bulk. In 20 tests, twice the area moved such an energy by about 0.04 eV on average (3 to 6% of the mean size), and by 0.2 eV at most. The lab check above isn't of these energies.", "sort": "an added atom", "distance_from_the_boundary's_plane_A": 0.45, "segregation_energy_eV": {"r²SCAN": -1.28, "PBEsol": -1.21, "RPBE": -1.25}}, "by_coverage": [{"guests_per_nm2": 1.37, "guests'_spacing_along_their_rows_and_between_those_A": [8.3, 8.8], "doubts": ["Some of these results are doubtful; see the notes after them."], "results": {"r²SCAN": {"specific_resistance_fOhm_m2": 1.7, "conductance_per_fOhm_m2": 0.3029, "perfect_crystal's_ballistic_conductance_per_fOhm_m2": 0.624, "percent_of_channels_reflected": 51.4, "program's_estimate_of_the_k_sum's_error_in_the_conductance_percent": 0.7}, "PBEsol": {"specific_resistance_fOhm_m2": 1.68, "conductance_per_fOhm_m2": 0.3045, "perfect_crystal's_ballistic_conductance_per_fOhm_m2": 0.623, "percent_of_channels_reflected": 51.1, "program's_estimate_of_the_k_sum's_error_in_the_conductance_percent": 0.7}, "LAK": {"specific_resistance_fOhm_m2": 1.68, "conductance_per_fOhm_m2": 0.3057, "perfect_crystal's_ballistic_conductance_per_fOhm_m2": 0.628, "percent_of_channels_reflected": 51.3, "program's_estimate_of_the_k_sum's_error_in_the_conductance_percent": 0.6}}, "clean_boundary's_specific_resistance_fOhm_m2": {"r²SCAN": 1.94, "PBEsol": 1.92, "LAK": 1.91}, "added_resistance_fOhm_m2": {"r²SCAN": -0.24, "PBEsol": -0.24, "LAK": -0.23}, "added_as_percent_of_the_clean": {"r²SCAN": -13, "PBEsol": -13, "LAK": -12}, "agreement": "All 3 methods with a value have it lower the resistance, by 12% to 13%.", "in_r²SCAN": {"guest's_neighbours_within_1.25_times_its_shortest_bonds_A": {"Si": [1.85, 1.9, 1.96], "Ti": [2.04, 2.05]}, "widening_over_the_clean_boundary_A": 0.14, "grains'_slide_from_the_start_A": 0.03, "largest_change_in_a_distance_under_3.5_A_from_the_start_A": 0.03, "guest's_Bader_charge_e": -2.72}, "notes_on_the_results": {"doubts": ["In r²SCAN and PBEsol and LAK this cell or the clean one lacks the second, refined self-consistent run, so their difference is less sure."]}}, {"guests_per_nm2": 2.74, "guests'_spacing_along_their_rows_and_between_those_A": [4.9, 7.5], "doubts": ["Some of these results are doubtful; see the notes after them."], "results": {"r²SCAN": {"specific_resistance_fOhm_m2": 1.6, "conductance_per_fOhm_m2": 0.3118, "perfect_crystal's_ballistic_conductance_per_fOhm_m2": 0.624, "percent_of_channels_reflected": 50.0, "program's_estimate_of_the_k_sum's_error_in_the_conductance_percent": 0.6}, "PBEsol": {"specific_resistance_fOhm_m2": 1.58, "conductance_per_fOhm_m2": 0.3135, "perfect_crystal's_ballistic_conductance_per_fOhm_m2": 0.623, "percent_of_channels_reflected": 49.7, "program's_estimate_of_the_k_sum's_error_in_the_conductance_percent": 0.6}, "LAK": {"specific_resistance_fOhm_m2": 1.59, "conductance_per_fOhm_m2": 0.3141, "perfect_crystal's_ballistic_conductance_per_fOhm_m2": 0.629, "percent_of_channels_reflected": 50.0, "program's_estimate_of_the_k_sum's_error_in_the_conductance_percent": 0.6}}, "clean_boundary's_specific_resistance_fOhm_m2": {"r²SCAN": 1.94, "PBEsol": 1.92, "LAK": 1.91}, "added_resistance_fOhm_m2": {"r²SCAN": -0.34, "PBEsol": -0.34, "LAK": -0.32}, "added_as_percent_of_the_clean": {"r²SCAN": -17, "PBEsol": -17, "LAK": -17}, "agreement": "All 3 methods with a value have it lower the resistance, by 17%.", "in_r²SCAN": {"guest's_neighbours_within_1.25_times_its_shortest_bonds_A": {"Si": [1.85, 1.89, 1.96], "Ti": [2.06, 2.06]}, "widening_over_the_clean_boundary_A": 0.24, "grains'_slide_from_the_start_A": 0.02, "largest_change_in_a_distance_under_3.5_A_from_the_start_A": 0.18, "guest's_Bader_charge_e": -2.73}, "notes_on_the_results": {"doubts": ["In r²SCAN and PBEsol and LAK this cell or the clean one lacks the second, refined self-consistent run, so their difference is less sure."]}}], "the_boundary": {"about": "In r²SCAN, for the clean boundary in the periodic bicrystal. A bond joins unlike atoms within 3.47 Å. An atom is disturbed if its neighbours lie, as a root mean square, over a tenth of the shortest bond from their places in either grain.", "lattice_constants_A": [4.779, 8.228, 8.521], "energy_J_m2": 0.543, "excess_volume_A3_per_A2": -0.03, "repeat's_area_A2": 36.6, "the_boundary's_plane_is": "no mirror or glide plane", "disturbed_atoms_per_nm2": 32.8, "net_bonds_missing_per_nm2": 2.7, "shortest_distances_A": {"bicrystal": {"Si–Si": 2.42, "Si–Ti": 2.49, "Ti–Ti": 3.11}, "bulk": {"Si–Si": 2.52, "Si–Ti": 2.55, "Ti–Ti": 3.19}}}, "structure_at_2.74_guests_per_nm2": {"guest's_place_among_the_atoms_between_counted_from_0": 27, "repeat_in_the_plane_A": [[4.885, 0.0, 0.0], [1.3787, 7.4844, 0.0]], "lower_crystal": {"fills_the_heights_below_A": 2.968, "vectors_A": [[-4.885, 0.0, 0.0], [-1.3787, -7.4844, 0.0], [-2.5475, -3.482, 2.2912]], "atoms_A": [["Ti", 2.501, 3.428, 12.419], ["Ti", 3.775, 4.038, 9.555], ["Si", 5.049, 3.914, 5.574], ["Si", 5.049, 5.384, 7.808], ["Si", 3.775, 2.512, 7.236], ["Si", 3.775, 5.565, 11.875]]}, "atoms_between_A": [["Si", 3.88, 4.864, 3.231], ["Ti", 5.05, 2.39, 3.258], ["Si", 2.711, 7.395, 3.289], ["Si", 1.436, 6.002, 4.95], ["Ti", 2.604, 3.518, 4.977], ["Si", 3.772, 1.044, 5.004], ["Si", 1.328, 1.381, 5.518], ["Ti", 3.878, 6.389, 5.546], ["Si", 5.049, 3.915, 5.568], ["Si", 3.772, 2.516, 7.22], ["Ti", 0.058, 0.034, 7.271], ["Si", 2.602, 5.049, 7.295], ["Si", 5.04, 5.389, 7.812], ["Ti", 1.328, 2.917, 7.85], ["Si", 2.5, 0.43, 7.864], ["Si", 2.602, 6.492, 9.502], ["Si", 4.913, 1.56, 9.545], ["Ti", 3.776, 4.037, 9.554], ["Si", 2.47, 1.913, 10.053], ["Si", 1.334, 4.433, 10.175], ["Ti", 5.032, 6.89, 10.2], ["Ti", 1.243, 0.522, 11.803], ["Si", 4.922, 3.128, 11.858], ["Si", 3.765, 5.54, 12.019], ["Si", 3.748, 1.097, 12.176], ["Si", 1.352, 5.803, 12.428], ["Ti", 2.47, 3.373, 12.5], ["C", 2.372, 1.124, 13.411], ["Ti", 4.896, 4.51, 14.251], ["Si", 1.027, 2.075, 14.344], ["Si", 3.629, 6.898, 14.36], ["Si", 6.095, 6.682, 14.901], ["Ti", 3.575, 1.609, 15.013], ["Si", 2.477, 4.09, 15.036], ["Ti", 1.159, 0.502, 16.625], ["Si", 3.727, 5.514, 16.647], ["Si", 4.85, 2.998, 16.736], ["Ti", 1.28, 5.127, 17.177], ["Si", 2.402, 2.665, 17.195], ["Si", 3.602, 0.106, 17.279], ["Si", 4.874, 1.506, 18.93], ["Ti", 3.704, 3.978, 18.949], ["Si", 2.525, 6.456, 18.975], ["Si", 4.97, 6.114, 19.49], ["Ti", 2.433, 1.107, 19.517], ["Si", 1.262, 3.594, 19.549], ["Si", 2.536, 4.989, 21.203], ["Ti", 6.25, 7.462, 21.229], ["Si", 3.705, 2.454, 21.265], ["Si", 1.261, 2.114, 21.776], ["Ti", 4.976, 4.592, 21.802], ["Si", 3.808, 7.068, 21.838], ["Si", 3.703, 0.982, 23.495], ["Ti", 2.536, 3.462, 23.526], ["Si", 1.368, 5.937, 23.548]], "upper_crystal": {"fills_the_heights_above_A": 23.812, "vectors_A": [[4.885, 0.0, 0.0], [1.3787, 7.4844, 0.0], [2.5475, 3.482, 2.2912]], "atoms_A": [["Ti", 3.81, 4.07, 26.39], ["Ti", 2.536, 3.46, 23.526], ["Si", 1.263, 3.585, 19.545], ["Si", 1.263, 2.115, 21.779], ["Si", 2.536, 4.986, 21.206], ["Si", 2.536, 1.934, 25.846]]}}, "run_times": ["r²SCAN relaxation between two leads, in our DFT code (90 atoms): 16 s on one H200.", "r²SCAN relaxation of a bicrystal and its third vector, in our DFT code, 2 runs (144 to 145 atoms): 300 to 358 s each on 32 vCPUs (Intel Xeon).", "r²SCAN relaxation between two leads, in our DFT code, 2 runs (91 to 181 atoms): 169 to 230 s each on 32 vCPUs (Intel Xeon).", "r²SCAN transmission in our DFT code, 3 runs (132 to 265 atoms): 88 to 222 s each on one H100.", "PBEsol transmission in our DFT code, 2 runs (133 to 265 atoms): 95 to 217 s each on one H100.", "LAK transmission in our DFT code, 2 runs (133 to 265 atoms): 155 to 326 s each on one H100.", "PBEsol transmission in our DFT code (132 atoms): 814 s on 32 vCPUs (AMD EPYC).", "LAK transmission in our DFT code (132 atoms): 2,499 s on 32 vCPUs (Intel Xeon).", "r²SCAN relaxation of a bicrystal and its third vector, in our DFT code, 2 runs (72 to 73 atoms): 118 to 133 s each on 16 vCPUs (Intel Xeon, Intel Xeon Platinum 8375C)."]}